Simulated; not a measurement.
{"formula": "C10H12N2O7", "space_group": "P1", "property": "band gap under pressure", "method": {"name": "r²SCAN+rVV10, from cells of slightly less and more volume with the shape and atoms relaxed, at 0 K", "program": "dft", "known_error": "In our tests of r²SCAN on nine mostly stiff crystals without moments, the gap's dE/d ln V was on average 1.0 eV from the measured one and its dE/dP 7 meV per GPa, though a soft crystal's error per GPa can be many times that."}, "notes": ["Its molecules, chains or layers are only weakly bound to one another, so the modulus, and any slope per GPa, is rough.", "The remaining notes are on the crystal's structure and ground state.", "In a crystal of molecules, the gap in r²SCAN+rVV10 was typically 35 to 45% narrower than by G₀W₀ in our tests."], "structure": {"cell": {"a": 4.44, "b": 6.395, "c": 9.657, "alpha": 81.49, "beta": 90.2, "gamma": 86.96}, "sites": [["C", "1a", 0, 0, 0], ["C", "1a", 0.0081, 0.4248, 0.5234], ["C", "1a", 0.1478, 0.5768, 0.6099], ["C", "1a", 0.228, 0.8751, 0.9285], ["C", "1a", 0.4471, 0.9083, 0.2923], ["C", "1a", 0.6059, 0.2365, 0.1368], ["C", "1a", 0.6359, 0.0189, 0.1795], ["C", "1a", 0.7736, 0.3232, 0.023], ["C", "1a", 0.84, 0.8982, 0.111], ["C", "1a", 0.9214, 0.7533, 0.637], ["H", "1a", 0.1299, 0.3478, 0.7941], ["H", "1a", 0.1359, 0.9647, 0.425], ["H", "1a", 0.1882, 0.3176, 0.4936], ["H", "1a", 0.3275, 0.5515, 0.8138], ["H", "1a", 0.3331, 0.647, 0.5491], ["H", "1a", 0.4704, 0.3754, 0.7163], ["H", "1a", 0.4531, 0.3373, 0.1881], ["H", "1a", 0.5317, 0.8893, 0.787], ["H", "1a", 0.7524, 0.491, 0.9838], ["H", "1a", 0.8017, 0.1622, 0.5841], ["H", "1a", 0.8731, 0.7293, 0.1434], ["H", "1a", 0.9077, 0.5165, 0.4282], ["O", "1a", 0.2741, 0.0409, 0.3534], ["O", "1a", 0.2834, 0.6865, 0.969], ["O", "1a", 0.3633, 0.9842, 0.8222], ["O", "1a", 0.4511, 0.7161, 0.3196], ["O", "1a", 0.7784, 0.7297, 0.7496], ["O", "1a", 0.7872, 0.3087, 0.604], ["O", "1a", 0.8892, 0.9104, 0.5413], ["N", "1a", 0.2748, 0.4552, 0.7414], ["N", "1a", 0.9631, 0.2077, 0.9548]], "relaxed_in": "r²SCAN+rVV10", "starting_structure": "a measured one from the Crystallography Open Database"}, "values": {"gap_slope_with_pressure_meV_per_GPa": -139, "gap_slope_with_log_volume_eV": 2.18, "least_direct_gap_slope_with_log_volume_eV": 1.54, "hydrostatic_bulk_modulus_GPa": 15.7}, "ground_state": {"method": "r²SCAN+rVV10", "program": "dft", "energy_above_hull_meV_per_atom": 173, "band_gap_eV": 3.15, "magnetic_order": "none"}, "notes_on_the_results": {"notes": ["With 2% less and more volume (steps of 0.02 in ln V), and the shape and atoms relaxed, the pressure changes by +0.35 and −0.28 GPa, which is a bulk modulus of 15.7 GPa. Each 1% of volume changes a by 0.16%, b by 0.14% and c by 0.71%, and the angles too.", "The r²SCAN+rVV10 gap changes by −45 meV when squeezed and by +42 meV when stretched, so dE/d ln V is 2.18 eV and dE/dP is −139.1 meV per GPa.", "The least direct gap changes by −31 meV when squeezed and by +30 meV when stretched, so its dE/d ln V is 1.54 eV and its dE/dP is −98.3 meV per GPa.", "The remaining notes are on the crystal's structure and ground state.", "Its volume ends 6% smaller than in the measured structure from which it began. The calculation leaves out thermal and zero-point expansion."]}, "run_times": {"this_property": ["r²SCAN+rVV10 relaxation in a fixed cell, 11 runs (31 atoms, 140 k-points): from 22 s (1 step) to 1.7 min (9 steps) on 16 vCPUs (Intel Xeon), summing to 14 min.", "r²SCAN+rVV10 single point with band energies, 3 runs (31 atoms, 36 k-points, bands at 62 k-points): 13 to 14 s each on 16 vCPUs (Intel Xeon), summing to 41 s.", "Together these used 3.8 vCPU-hours."]}}